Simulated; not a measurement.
{"formula": "CaAl2TeO6", "space_group": "C2/c", "property": "Bader charges", "method": {"name": "r²SCAN, with Bader's analysis of the density", "program": "our DFT code", "known_error": "In our tests on over 100 crystals, our DFT code's and VASP's mean charges of an element differed by 0.01 e in the median, and by about 0.3 e at most, in perchlorates, where our DFT code's match a calculation with all the electrons."}, "notes": ["Sites are numbered by element in the order of the structure's list, and are given only where an element's atoms differ by 0.05 e or more.", "A Bader charge is not an oxidation state: in a salt it's usually smaller, and in an alloy it also counts how the atoms share the space.", "Our own script averages the atoms' charges, and gives any maximum of the density on a bond between two like atoms of a non-metal or metalloid to those atoms.", "The values leave out spin–orbit coupling.", "The remaining notes are on the crystal's structure and ground state.", "The gap in r²SCAN is typically 20 to 30% too narrow, by our tests."], "values": {"mean_charges_e": {"Ca": 1.61, "Al": 2.57, "Te": 2.44, "O": -1.53}, "charges_of_unlike_sites_e": {"O1": -1.45, "O2": -1.48, "O3": -1.67}, "mean_basin_volumes_Å3": {"Ca": 11.7, "Al": 3.6, "Te": 16.5, "O": 16.1}}, "structure": {"cell": {"a": 10.32, "b": 9.212, "c": 5.808, "beta": 107.35}, "sites": [["Ca", "4e", 0, 0.1003, 0.25], ["Al", "8f", 0.2136, 0.4103, 0.2397], ["Te", "4e", 0, 0.7153, 0.25], ["O", "8f", 0.1054, 0.1307, 0.6658], ["O", "8f", 0.1179, 0.2586, 0.1002], ["O", "8f", 0.191, 0.458, 0.5154]], "relaxed_in": "r²SCAN", "starting_structure": "a calculated one from the Alexandria database"}, "ground_state": {"method": "r²SCAN", "program": "our DFT code", "energy_above_hull_meV_per_atom": 95, "magnetic_order": "none"}, "run_times": {"this_property": ["Our DFT code, r²SCAN single point with Bader charges (20 atoms, 144 k-points): 11 s on 16 vCPUs (AMD EPYC)."]}}